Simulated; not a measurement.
{"fragment": "AlH2(CH2CHCH2)", "formula": "AlC3H7", "face": "Ni₂Al₃(10-11)", "about": "Part of a network of reactions for the thermal atomic layer deposition of Ni2Al3 on itself. The slab was cut from the crystal at rev-vdW-DF2's lattice (a = 4.023, c = 4.895 Å), and is 8.5 Å thick, with its lowest 56% of atoms held and Al outermost. In rev-vdW-DF2 it had the lowest surface energy of 27 endings of 9 low-index faces that aren't polar, each in its smallest cell, at chemical potentials midway between those of the film's equilibria with its two neighbouring solids. In rev-vdW-DF2's tests of this slab with Cl, CO and an adatom, a finer k-mesh than the energies' moved an energy of adsorption by up to 0.01 eV (0.9%), a wider cell (where the site was the same) by 0.01 eV (0.9%), and more held layers by 0.04 eV (2.9%), where the percentages are of those energies' mean size.", "method": "Plane-wave PAW DFT. rev-vdW-DF2 made the structures and vibrations, from starts that learned potentials proposed, and r²SCAN+rVV10, optB88-vdW and RPBE are single points on those structures. optB88-vdW is close kin to rev-vdW-DF2, so their agreement shows little, and RPBE has no dispersion, so it binds large fragments too weakly. A star marks what is adsorbed. Each fragment is alone in its cell on a clean face, where a film that grows is crowded and rough. Energies are electronic, with no zero-point energy unless they say so. The slab is Al60Ni30, with its lowest 50 atoms held, in a cell of 1.21 nm² by 25 Å, with a dipole correction. Its k-mesh is 2×2 shifted for structures and 3×3 for energies, which are extrapolated from a Gaussian smearing of 0.2 eV. Each energy had a search for lower electronic states. rev-vdW-DF2's also tested for a magnet, and the other methods have spin only where it found one. Free molecules and solids were relaxed in rev-vdW-DF2 too, in cells and meshes of their own, and each method has one cutoff for them and the slab. Atoms count as bonded within 1.22 times the sum of their covalent radii plus 0.1 Å, and hollows of different stacking aren't told apart. Wavenumbers are with the slab held still, so by the reduced mass the stretch of a bond to one of its atoms is too low, by up to about half where that atom is much the lighter.", "search": "The learned potential PET-MAD relaxed 112 starts, which were made by docking it at random sites. It then tried 64 changes to the lowest. Another learned potential relaxed 144 more starts. DFT relaxed 6 of the proposed structures. Its state came from none of those searches' starts, but from a second search or a saddle's descent.", "known_errors": ["Against 9 binding energies of H, O and small molecules on Ru, Rh and Ir, derived from measurements, the mean absolute error was 0.33 eV (29% of the mean size) in rev-vdW-DF2, 0.49 (43%) in r²SCAN+rVV10, 0.33 (29%) in optB88-vdW and 0.29 (25%) in RPBE. In rev-vdW-DF2, all of them were too strong. RPBE's error is mostly that of NH₃ and two alkanes, which it binds too weakly or not at all. In rev-vdW-DF2, 7 differences between them of over 0.2 eV (0.61 on average) were 25% off, and 100% had the right sign. So rev-vdW-DF2 missed our pass mark (0.2 eV and 25%, with differences under 50% off and 85% right in sign). Trends between faces are barely tested. No measured case had a halogen, a precursor or a large ligand, or was on Mo or a compound.", "In all 26 whole reactions that were checked against tabulated enthalpies (of metal halides, carbonyls and RuO₄), all four methods put the way from the gaseous precursor to the film too far uphill, by a mean 1.6 to 1.9 eV a molecule (47% to 57% of the mean size). Their spread doesn't show this error, and how it's shared among the steps is unknown.", "A random 75 early fragments were searched again, about three times as hard and from another seed. In rev-vdW-DF2 that found a state over 0.1 eV lower (3% of a mean formation energy) in 6 of them, by at most 0.8 eV. The larger ones among them had had about 50 to 65 starts on PET-MAD, where later ones have 112."], "first_starts_that_became_something_else_on_PET-MAD": {"AlH(CH2CHCH2)* + H*": 11, "AlH2* + CH2CHCH2*": 3}, "adsorption_energy_eV": {"reaction": "AlH2(CH2CHCH2)(g) → AlH2(CH2CHCH2)*", "rev-vdW-DF2": -2.66, "r²SCAN+rVV10": -2.92, "optB88-vdW": -2.65, "RPBE": -1.77, "range": "1.15 eV, 46% of their mean size (0.27 eV without RPBE)", "signs": "agree"}, "formation_energy_eV": {"reaction": "Al(solid) + 3 CH4(g) → AlH2(CH2CHCH2)* + 2.5 H2(g)", "rev-vdW-DF2": 1.44, "r²SCAN+rVV10": 1.59, "optB88-vdW": 1.27, "RPBE": 2.58, "range": "1.31 eV, 76% of their mean size (0.32 eV without RPBE)", "signs": "agree"}, "desorption": {"about": "Whole, by detailed balance with an ideal gas, assuming that every collision sticks with no barrier, on 15 sites a nm². It may react sooner. The adsorbate's atoms vibrate harmonically on a rigid slab, with imaginary modes and those under 50 cm⁻¹ raised to that, which understates the entropy of what is loosely bound.", "°C": [200, 300, 400], "rev-vdW-DF2_zero_point_change_on_adsorbing_eV": 0.03, "free_energy_of_adsorption_at_10_Pa_eV": {"rev-vdW-DF2": [-1.19, -0.88, -0.57], "r²SCAN+rVV10": [-1.44, -1.14, -0.83], "optB88-vdW": [-1.17, -0.87, -0.56], "RPBE": [-0.3, 0.01, 0.31]}, "log10_rate_constant_per_s": {"rev-vdW-DF2": [-8.7, -3.8, -0.4], "r²SCAN+rVV10": [-11.4, -6.0, -2.3], "optB88-vdW": [-8.5, -3.7, -0.3], "RPBE": [0.8, 4.0, 6.2], "range": [12.2, 10.0, 8.5], "range_without_RPBE": [2.9, 2.3, 2.0]}}, "in_rev-vdW-DF2": {"bonded": "Al to 4 Al and 1 Ni; C to 1 Al (×2); H to 1 Al (×2)", "bonds_to_the_slab_Å": {"Al1–Al(s)": [2.64, 2.7, 2.81, 2.95], "Al1–Ni(s)": [2.69], "C2–Al(s)": [2.06], "C5–Al(s)": [2.06], "H10–Al(s)": [1.73], "H11–Al(s)": [1.8]}, "own_bonds_Å": {"C2–C5": 1.54, "Al1–C7": 1.98, "C5–C7": 1.55, "Al1–H10": 1.73, "Al1–H11": 1.74}, "bader_charge_e": -1.72, "bader_charges_e": {"Al1": 1.93, "C2": -0.62, "C5": -0.58, "C7": -0.67}, "work_function_eV": {"clean": 3.87, "with_it": 4.02}, "d_band_centre_of_the_bonded_atoms_when_clean_eV": -2.26, "largest_move_of_a_slab_atom_Å": 0.42, "wavenumbers_cm-1": "125 135 164 184 204 248 315 404 507 529 593 609 609 646 814 914 971 1006 1015 1078 1133 1141 1231 1237 1299 1365 1374 1416 2860 2891 2921 2937 2983", "poses_and_their_eV_above_it_on_the_structures_mesh": [["Al to 4 Al and 1 Ni; C to 1 Al (×2); H to 1 Al (×2)", 0.0], ["Al to 2 Al; C to 1 Al (×2); H to 1 Al", 0.1], ["Al to 4 Al and 1 Ni; C to 1 Al (×2); H to 1 Al (×2)", 0.2], ["Al to 4 Al; C to 1 Al (×3); H to 1 Al", 0.31], ["Al to 4 Al and 1 Ni; H to 1 Al (×2)", 0.52], ["Al to 4 Al; C to 1 Al; H to 1 Al (×2)", 0.56]], "structure_Å": "Al1 0.00 0.00 1.67; C2 3.50 -0.77 2.18; H3 3.30 0.30 2.40; H4 4.17 -1.14 2.98; C5 2.18 -1.55 2.10; H6 2.41 -2.62 2.31; C7 1.00 -1.09 2.99; H8 1.32 -0.52 3.88; H9 0.41 -1.95 3.33; H10 0.90 1.47 1.66; H11 -1.58 0.73 1.79; Ni(s) 0.00 -0.27 -1.00; Al(s) -1.10 -2.15 -0.02; Al(s) -2.03 0.49 0.07; Al(s) 1.68 -1.62 0.10; Al(s) 1.22 1.70 -0.03; Al(s) 4.37 -0.74 0.31"}, "run_times": ["a search for a fragment's poses with the learned potential PET-MAD (101 atoms): 757 s on 16 vCPUs (AMD EPYC).", "relaxations with a learned potential, and not DFT (101 atoms): 33 s on one shared H100.", "rev-vdW-DF2 relaxation of a slab, 7 runs (90 to 101 atoms): 31 to 117 s each on 16 vCPUs (AMD EPYC, Intel Xeon).", "rev-vdW-DF2 single point on a slab, with a search for lower electronic states, 4 runs (90 to 101 atoms): 43 to 650 s each on 16 vCPUs (AMD EPYC, Intel Xeon).", "r²SCAN+rVV10 single point on a slab, with a search for lower electronic states, 2 runs (90 to 101 atoms): 135 to 143 s each on 16 vCPUs (AMD EPYC).", "optB88-vdW single point on a slab, with a search for lower electronic states, 2 runs (90 to 101 atoms): 32 to 128 s each on 16 vCPUs (AMD EPYC, Intel Xeon).", "RPBE single point on a slab, with a search for lower electronic states, 2 runs (90 to 101 atoms): 35 to 42 s each on 16 vCPUs (AMD EPYC).", "rev-vdW-DF2 force constants of an adsorbate by finite differences in the DFT code, 2 runs (101 atoms): 643 to 984 s each on 16 vCPUs (Intel Xeon)."]}